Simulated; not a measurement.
{"formula": "La2Hf2O5S2", "space_group": "I4/mmm", "property": "Bader charges", "method": {"name": "r²SCAN, with Bader's analysis of the density", "program": "our DFT code", "known_error": "In our tests on over 100 crystals, our DFT code's and VASP's mean charges of an element differed by 0.01 e in the median, and by about 0.3 e at most, in perchlorates, where our DFT code's match a calculation with all the electrons."}, "notes": ["Sites are numbered by element in the order of the structure's list, and are given only where an element's atoms differ by 0.05 e or more.", "A Bader charge is not an oxidation state: in a salt it's usually smaller, and in an alloy it also counts how the atoms share the space.", "Our own script averages the atoms' charges, and gives any maximum of the density on a bond between two like atoms of a non-metal or metalloid to those atoms.", "The values leave out spin–orbit coupling.", "The remaining notes are on the crystal's structure and ground state.", "The gap in r²SCAN is typically 20 to 30% too narrow, by our tests."], "structure": {"cell": {"a": 4.028, "c": 24.096}, "sites": [["La", "4e", 0, 0, 0.33], ["Hf", "4e", 0, 0, 0.0803], ["O", "2a", 0, 0, 0], ["O", "8g", 0, 0.5, 0.1019], ["S", "4e", 0, 0, 0.204]], "relaxed_in": "r²SCAN", "starting_structure": "a calculated one, made by putting other elements into a structure from the Materials Project or the Crystallography Open Database and relaxing it with the learned potential PET-OMat"}, "values": {"mean_charges_e": {"La": 2.03, "Hf": 2.68, "O": -1.36, "S": -1.3}, "charges_of_unlike_sites_e": {"O1": -1.3, "O2": -1.38}, "mean_basin_volumes_Å3": {"La": 18.4, "Hf": 11.0, "O": 16.2, "S": 25.5}}, "ground_state": {"method": "r²SCAN", "program": "our DFT code", "energy_above_hull_meV_per_atom": 0, "magnetic_order": "none"}, "notes_on_the_results": {"notes": ["The basins leave out 2% of the cell, where the density is under 0.001 electrons per bohr³."]}, "run_times": {"this_property": ["Our DFT code, r²SCAN single point with Bader charges (11 atoms, 243 k-points): 11 s on 4 vCPUs (AMD EPYC)."]}}